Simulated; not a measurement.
{"reaction": "Ga(dmap) + H2O → Ga(OH) + Hdmap", "what": "Exchange of dmap in (1-dimethylamino-2-propoxo)gallium with H2O, in the gas", "ligands": {"dmap": "1-dimethylamino-2-propoxo", "OH": "hydroxo"}, "about": "Each species is calculated as one uncharged molecule in vacuum, in its lowest form found, whatever its form in a real solid, liquid or vapour. Molecules are chosen to fill series, and some have never been made.", "series": ["Exchange of dmap in M(dmap) with H2O, in the gas", "Exchange of X in GaX with H2O, in the gas"], "method": {"program": "The DFT code, in Gaussian basis sets, with all electrons and scalar relativity (X2C).", "structures": "Shapes, conformers and spins were searched with the learned potential OrbMol-v2. The lowest few of each spin were then relaxed in PBE0-D3(BJ), which also gave the harmonic vibrations. That used x2c-TZVPPall on C and H, and the energies' basis on other atoms.", "energies": "Single points on those structures, each with a search for lower electronic states, in x2c-TZVPPall (quadruple zeta from K on) with added diffuse functions, and with no counterpoise correction. Open shells are unrestricted, and so is a singlet where that lowers it. Each species has the spin that is lowest in ωB97M-V, which is the main method. ωB97M(2) is a double hybrid.", "CCSD(T)": "On restricted Hartree–Fock orbitals, in x2c-TZVPPall, plus MP2's change on going to x2c-QZVPPall with added diffuse functions. Hf to Hg instead have cc-pwCVTZ-PP and cc-pwCVQZ-PP, with core potentials. The valence is correlated, with any shells just under it, and the rest is frozen. It isn't extrapolated to a complete basis.", "thermal_terms": "An ideal gas at 1 bar, of rigid rotors with PBE0-D3(BJ)'s unscaled harmonic vibrations. The entropy of modes under about 100 cm⁻¹ is damped by Grimme's formula. Only one conformer counts, so entropies and free energies of floppy molecules are rough. All the methods share these terms, and the spin–orbit shift.", "charges_and_bond_orders": "Intrinsic charges and spin populations come from the DFT code's own form of intrinsic atomic orbitals, and bond orders are Wiberg–Mayer indices in similar orbitals.", "spin_orbit_coupling": "Only degenerate radicals' first-order lowering is counted, from their PBE0 orbitals, or for a free atom from the DFT code's built-in PBE atom."}, "check_against_measurements": "This reaction counts as unchecked, as the check had too few cases like it. On 30 measured exchange enthalpies (nearly all the mean, per ligand, of replacing all of a centre's halides, methyls or hydrides with HF or water), ωB97M-V is off by a mean of 5 kJ/mol (11%), and passes the marks that were set beforehand.", "check_of_the_search": "Of 139 random reactions that were searched again, with 2.5 times the effort and other random starts, 0 of 263 species and 2 of 32 saddles came out over 4 kJ/mol lower. The largest fall in a barrier was 41 kJ/mol (13%). The reaction enthalpies moved by a mean of 0.1 kJ/mol (0.04%). That leaves out 1 whose repeat hadn't ended.", "products_less_reactants": {"enthalpy_at_298_K_kJ_per_mol": {"ωB97M-V": 28.3, "PBE0-D3(BJ)": 31.5, "r²SCAN-D4": 34.9, "ωB97M(2)": 32.0, "CCSD(T)": 34.8}, "agreement": "The 5 values agree on its sign. They span 7 kJ/mol, or 23% of ωB97M-V's.", "its_parts_kJ_per_mol": {"ωB97M-V electronic energy": 28.8, "spin–orbit shift": 0.0, "PBE0-D3(BJ) zero-point energy": 2.0, "heating to 298 K": -2.5}, "PBE0-D3(BJ)_entropy_at_298_K_J_per_mol_K": 22, "ωB97M-V_Gibbs_energy_at_1_bar_kJ_per_mol": {"298 K": 22, "500 K": 17, "700 K": 12}, "D3(BJ)_dispersion's_part_of_PBE0's_value_kJ_per_mol": 8.7}, "barrier": {"path": "One step, in the reactant's spin, in which one molecule of the co-reactant binds to the centre, and passes a hydrogen to the leaving ligand's donor atom. No other mechanism was searched, and one may be faster. Any complex of the two reactants isn't calculated here. Where a Lewis acid meets a base such as NH3 or H2O, the barrier from their complex can be higher by 100 kJ/mol or more.", "search": "It's the lowest found in 16 tries with the learned potential OrbMol-v2, refined in PBE0-D3(BJ). Only the potential's own saddle, which lies close by, was followed downhill to both sides.", "check_against_measurements": "This kind of step is unchecked, as the check had no such case. A check on 9 measured activation energies (of β-hydride elimination from alkyls of B, Al and Ga, and of the decay of SiH4, Si2H6 and GeH4) missed its marks, as only 5 gave a saddle in PBE0. With ωB97M-V added for such saddles, 9 of the same cases give one, and ωB97M-V is off by a mean of 10 kJ/mol (6.3%), and most on Si2H6, whose saddle lies under its products. Its changes between like molecules are 83% off, and too few are clear for a verdict.", "notes": ["The saddle lies below the separate reactants, which first bind to each other.", "In enthalpy the saddle lies below the separate products, so parting those takes more than this barrier."], "from_the_separate_reactants_to_the_saddle_without_tunnelling": {"enthalpy_at_298_K_kJ_per_mol": {"ωB97M-V": -15.1, "PBE0-D3(BJ)": -19.0, "r²SCAN-D4": -26.9, "ωB97M(2)": -11.9, "CCSD(T)": -10.4}, "agreement": "The 5 values agree on its sign. They span 16 kJ/mol, or 109% of ωB97M-V's.", "its_parts_kJ_per_mol": {"ωB97M-V electronic energy": -9.4, "spin–orbit shift": 0.0, "PBE0-D3(BJ) zero-point energy": -0.1, "heating to 298 K": -5.6}, "PBE0-D3(BJ)_entropy_at_298_K_J_per_mol_K": -161, "ωB97M-V_Gibbs_energy_at_1_bar_kJ_per_mol": {"298 K": 33, "500 K": 66, "700 K": 98}, "D3(BJ)_dispersion's_part_of_PBE0's_value_kJ_per_mol": -7.1}, "saddle_in_PBE0-D3(BJ)": {"imaginary_wavenumber_cm⁻¹": 764, "breaking": [{"bond": "O–H", "length_Å": 1.198, "order": 0.42}, {"bond": "Ga–O", "length_Å": 2.159, "order": 0.41}], "forming": [{"bond": "O–H", "length_Å": 1.213, "order": 0.41}, {"bond": "Ga–O", "length_Å": 2.165, "order": 0.43}], "moving_hydrogen's_intrinsic_charge_e": 0.36, "centre's_intrinsic_charge_e": 0.33, "atoms_Å": "Ga 0.000 0.000 0.000; O -1.054 1.089 -1.538; C -1.867 2.145 -1.102; C -2.848 2.561 -2.181; C -2.608 1.733 0.166; N -1.692 1.223 1.183; C -1.002 2.295 1.882; C -2.364 0.339 2.122; H -1.220 3.005 -0.879; H -3.519 1.734 -2.424; H -3.452 3.415 -1.865; H -2.306 2.836 -3.086; H -3.296 0.925 -0.092; H -3.202 2.569 0.561; H -1.703 2.917 2.455; H -0.473 2.930 1.171; H -0.266 1.871 2.567; H -2.804 -0.494 1.575; H -1.639 -0.055 2.835; H -3.151 0.863 2.682; O -1.706 -1.036 -0.840; H -1.582 0.004 -1.423; H -1.507 -1.802 -1.381"}}, "rates": {"method": "Transition-state theory for this one path, with no tunnelling or recrossing, for a free precursor molecule in 100 Pa of the co-reactant. It's capped where the step or its reverse would outrun the collisions of hard spheres 5 Å across. Where the two bind by over about 90 kJ/mol, most of the precursor can be held as their complex, and reacts more slowly than this. It's the forward rate alone, in the high-pressure limit, so a small molecule at a reactor's pressure can be far slower, and a surface far faster. The rates aren't checked against measurements, and an error of 10 kJ/mol changes one 8-fold at 300 °C. The methods share their entropies, whose error can be tenfold too, and isn't in the spread.", "200 °C": {"log10_of_the_rate_per_s": {"ωB97M-V": 3.2, "PBE0-D3(BJ)": 3.7, "r²SCAN-D4": 4.1, "ωB97M(2)": 2.9, "CCSD(T)": 2.7}, "spread_across_methods_in_powers_of_ten": 1.4, "in_ωB97M-V": {"set_by": "the saddle", "ΔH_kJ_per_mol": -15, "log10_of_the_prefactor_of_exp(−ΔH/RT)_per_s": 1.6}}, "300 °C": {"log10_of_the_rate_per_s": {"ωB97M-V": 3.0, "PBE0-D3(BJ)": 3.4, "r²SCAN-D4": 4.1, "ωB97M(2)": 2.7, "CCSD(T)": 2.6}, "spread_across_methods_in_powers_of_ten": 1.5, "in_ωB97M-V": {"set_by": "the saddle", "ΔH_kJ_per_mol": -15, "log10_of_the_prefactor_of_exp(−ΔH/RT)_per_s": 1.7}}, "400 °C": {"log10_of_the_rate_per_s": {"ωB97M-V": 2.9, "PBE0-D3(BJ)": 3.2, "r²SCAN-D4": 3.8, "ωB97M(2)": 2.6, "CCSD(T)": 2.5}, "spread_across_methods_in_powers_of_ten": 1.3, "in_ωB97M-V": {"set_by": "the saddle", "ΔH_kJ_per_mol": -14, "log10_of_the_prefactor_of_exp(−ΔH/RT)_per_s": 1.8}}}, "species": [{"species": "Ga(dmap)", "name": "(1-dimethylamino-2-propoxo)gallium", "formula": "C5H12GaNO", "spin": "singlet", "spins_tried": ["singlet", "triplet"], "starts_relaxed": {"by the learned potential": 30, "by DFT, until clearly higher": 2}, "in_PBE0-D3(BJ)": {"bonds_to_the_centre": [{"ligand": "dmap", "count": 1, "binds": "by 2 of its 2 possible donor atoms", "distances_Å": {"Ga–O": 1.857, "Ga–N": 2.415}, "sum_of_those_bonds'_orders": 1.14, "ligand's_intrinsic_charge_e": -0.32}], "angles_degrees": {"N–Ga–O": [78]}, "centre's_charge_e": {"intrinsic": 0.32, "Bader": 0.65}, "dipole_moment_D": 4.0, "highest_filled_level_eV": -5.91, "orbital_gap_eV": 5.27, "zero_point_energy_kJ_per_mol": 450.9, "entropy_at_298_K_J_per_mol_K": 415, "strongest_harmonic_infrared_bands_[cm⁻¹,km/mol]": [[599, 69], [969, 54], [1173, 94], [2940, 52], [2997, 154]], "atoms_Å": "Ga 0.000 0.000 0.000; O -0.680 1.218 -1.226; C -1.600 2.210 -0.907; C -2.550 2.463 -2.063; C -2.382 1.813 0.343; N -1.495 1.301 1.380; C -0.677 2.345 1.974; C -2.211 0.557 2.399; H -1.071 3.157 -0.702; H -3.098 1.549 -2.303; H -3.267 3.254 -1.829; H -1.984 2.759 -2.946; H -3.067 1.004 0.071; H -2.984 2.655 0.717; H -1.290 3.101 2.483; H -0.085 2.841 1.205; H 0.006 1.903 2.701; H -2.772 -0.255 1.936; H -1.501 0.126 3.106; H -2.913 1.194 2.955"}}, {"species": "H2O", "name": "water", "formula": "H2O", "smiles": "O", "spin": "singlet"}, {"species": "Ga(OH)", "name": "hydroxogallium", "formula": "HGaO", "spin": "singlet", "spins_tried": ["singlet", "triplet"], "starts_relaxed": {"by the learned potential": 14, "by DFT, until clearly higher": 6}, "in_PBE0-D3(BJ)": {"bonds_to_the_centre": [{"ligand": "OH", "count": 1, "distances_Å": {"Ga–O": 1.805}, "bond_order": 0.97, "relaxed_force_constant_N_per_m": 294, "ligand's_intrinsic_charge_e": -0.48}], "centre's_charge_e": {"intrinsic": 0.48, "Bader": 0.7}, "dipole_moment_D": 1.39, "highest_filled_level_eV": -7.16, "orbital_gap_eV": 5.98, "zero_point_energy_kJ_per_mol": 30.0, "entropy_at_298_K_J_per_mol_K": 247, "strongest_harmonic_infrared_bands_[cm⁻¹,km/mol]": [[463, 93], [633, 120], [3922, 51]], "atoms_Å": "Ga 0.000 0.000 0.000; O -0.190 -1.618 -0.779; H 0.450 -2.329 -0.811"}}, {"species": "Hdmap", "name": "1-dimethylamino-2-propanol", "formula": "C5H13NO", "smiles": "C[C@H](O)CN(C)C", "spin": "singlet"}], "run_times": ["search over shapes, conformers and spins, with the learned potential OrbMol-v2, 4 runs (3 to 20 atoms): 12 to 134 s each on 4 vCPUs (AMD EPYC).", "PBE0-D3(BJ) relaxations and vibrations, in the DFT code, 2 runs (20 atoms): 37 to 269 s each on 8 vCPUs (AMD EPYC).", "single points in four functionals, with PBE0's charges and bond orders, in the DFT code, 3 runs (20 to 23 atoms): 79 to 182 s each on 8 vCPUs (AMD EPYC).", "PBE0-D3(BJ) relaxations and vibrations, in the DFT code, 2 runs (3 atoms): 7 to 70 s each on 4 vCPUs (AMD EPYC).", "single points in four functionals, with PBE0's charges and bond orders, in the DFT code, 2 runs (3 atoms): 13 to 30 s each on 4 vCPUs (AMD EPYC).", "CCSD(T) in a triple-zeta basis, and MP2 in a quadruple-zeta one, in the DFT code, 2 runs (20 atoms): 149 to 626 s each on 16 vCPUs (AMD EPYC).", "CCSD(T) in a triple-zeta basis, and MP2 in a quadruple-zeta one, in the DFT code, 2 runs (3 atoms): 3 to 7 s each on 4 vCPUs (AMD EPYC).", "search for the saddle point, with the learned potential OrbMol-v2 (23 atoms): 433 s on 4 vCPUs (AMD EPYC).", "PBE0-D3(BJ) saddle search and vibrations, in the DFT code (23 atoms): 239 s on 8 vCPUs (AMD EPYC).", "CCSD(T) in a triple-zeta basis, and MP2 in a quadruple-zeta one, in the DFT code (23 atoms): 727 s on 32 vCPUs (AMD EPYC)."]}